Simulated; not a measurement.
{"formula": "Rb2PrGdO4", "space_group": "P-3m1", "property": "band gap", "method": {"name": "HSE06, without phonons or spin–orbit coupling", "program": "our DFT code", "known_error": "In our tests on crystals other than halides to which it gave 4 to 6 eV, HSE06 missed 14 measured band gaps by 0.4 eV on average, nearly always too narrow, and 28 edges of absorption by as much, either way."}, "notes": ["Whether the gap is direct is judged in the zone of the magnetic cell, which is twice as large as the crystal's primitive cell and folds its bands.", "Real 4f levels can lie within the gap, and absorb light below it.", "HSE06 with spin–orbit coupling isn't set up here for magnets.", "The remaining notes are on the crystal's structure and ground state.", "Pr is calculated as trivalent, with its 4f electrons held in the core, so their moment and levels are left out. Its PAW file is pslibrary's, regenerated with an added f projector that was set by agreement with VASP.", "Pr's filled 4f level can really lie above the anions' bands, and narrow the gap greatly. Pr₂O₃'s measured optical gap is 3.9 eV (quoted by Boust et al., arXiv:2110.00400), while in our test HSE06 gave 5.3 with Pr's 4f shell frozen.", "r²SCAN can choose the wrong magnetic order, or give one to a crystal that really has none."], "structure": {"cell": {"a": 3.61, "c": 13.104}, "sites": [["Rb", "2d", "1/3", "2/3", 0.2536], ["Pr", "1a", 0, 0, 0], ["Gd", "1b", 0, 0, 0.5], ["O", "2d", "1/3", "2/3", 0.5868], ["O", "2d", "1/3", "2/3", 0.9054]], "relaxed_in": "r²SCAN", "starting_structure": "a calculated one from the Open Quantum Materials Database"}, "values": {"band_gap_eV": 4.88, "gap_type": "indirect, but nearly direct", "least_direct_gap_eV": 4.91, "band_gap_with_spin_orbit_eV": null}, "ground_state": {"method": "r²SCAN", "program": "our DFT code", "energy_above_hull_meV_per_atom": 9, "band_gap_eV": 3.8, "magnetic_order_without_the_4f_moments_of_Pr": "antiferromagnetic"}, "run_times": {"this_property": ["Our DFT code, HSE06 single point with band energies (16 atoms, 15 k-points, bands at 5 k-points, spin-polarised): 1.9 min on 16 vCPUs (AMD EPYC)."]}}